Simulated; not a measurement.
{"step": "N–H + H on an anion → bare N + H₂, in a cell of charge +1", "site": "a dangling bond on N, backed by three Ga", "place": "0.9 Å into the GaN from interface 2, the N face, (000-1), of GaN under SiO₂", "stack": "SiO₂ on the polar faces of GaN", "series": ["the step X–H + H on an anion → bare X + H₂, in a cell of charge +1 (X is the site's own atom), at the dangling bonds in a stack of SiO₂ on the polar faces of GaN"], "model": "The clean cell has 266 atoms and is 11.5 × 11.5 Å in the plane. It repeats 12 Å of GaN and 13 Å of amorphous SiO₂, with no vacuum. In the plane the GaN has r²SCAN's lattice constant (a = 3.184 Å). The film is one small, fully bonded network of about 2.3 g/cm³, which stands in for the glass. Interface 1 has 12 Ga–O bonds to the film. Interface 2 has seven N–Si and four N–Ga bonds to the film, with four Ga atoms in the film beside it. Both faces' bonding was chosen by counting electrons, to fill every bond and to offset the crystal's polarisation. The cell has one threefold Ga atom and three threefold O atoms. The cell is one of 48 networks that were annealed by switching bonds under a model of springs, with six H atoms on chosen sorts of site. The learned potential PET-MAD relaxed the lowest, and r²SCAN chose among eight for a low energy, a clean gap, a small field in the channel and a usual density. The cell was aged until 47 anneals and pushes with PET-MAD proposed nothing that r²SCAN put 0.01 eV lower. r²SCAN then relaxed its atoms and its period. A real interface has many local structures, and this is only one.", "method": "Plane-wave PAW DFT in our DFT code, with waves that fade out about a cutoff of 510 eV and end at 561, the one k-point (¼, ¼, ¼) and 0.01 eV of Gaussian smearing. A model of springs sketched routes for this step, with its possible partners and the sides from which they meet. PET-MAD and another learned potential followed those, and proposed 4 routes. The meta-GGA r²SCAN took a single point at each one's top, and relaxed the ends of each, with all atoms free in a fixed lattice. It ran a climbing-image nudged elastic band of five inner images on 2 of them, and the one with about the lowest top is given, with a preference for the named bonds and for low ends. The screened hybrid HSE06 then relaxed that route's ends and band again. The values in the double range-separated hybrid HISS are single points on HSE06's structures. A charge's periodic images are removed by this study's own solution of Komsa and Pasquarello's model for layered dielectrics. A band edge is the bulk's in the same functional, lined up by the potential in its layer. Every functional's start, top and end were solved with a search for lower electronic states. This is one step at one site of one model, and another mechanism can be lower. The energies have no vibrations, tunnelling or temperature.", "known_errors": "Against 10 measured activation energies of H₂'s reaction with dangling bonds and of the H's loss, with zero-point terms, HSE06 was 0.35 eV off on average (16% of their size). That missed our marks, but beat predicting no change between like cases. The others' mean misses were: HISS 0.36 eV (17%), r²SCAN 0.39 eV (18%). At the Si and Ge of a channel, its barriers counted from H₂ in the gas were on average 0.33 eV too low (21%), and its energies to free an H atom 0.48 eV too high (18%). Some of the measured barriers count from H₂ dissolved in the oxide, which could move that first error by 0.1 eV (6%) either way. Those are all in Si, SiGe, SiC or SiO₂, and no other material's, passivant's or step's energy was checked. This stack's HSE06 barrier for holes from GaN into amorphous SiO₂, at its (0001) face, is 1.16 eV (53%) under the median of 4 laboratories' measurements, which span 1.4 eV. This stack's HSE06 barrier for holes from GaN into amorphous SiO₂, at its (000-1) face, is 1.60 eV (60%) under the median of 2 laboratories' measurements, which span 1.1 eV. This stack's HSE06 barrier for electrons from GaN into amorphous SiO₂, at its (0001) face, is 0.31 eV (11%) over one laboratory's measurement. This stack's HSE06 barrier for electrons from GaN into amorphous SiO₂, at its (000-1) face, is 1.10 eV (52%) over one laboratory's measurement. In 162 cases drawn at random, a wider search from another seed found a top over 0.1 eV lower in r²SCAN for 11, by up to 1.05 eV (65% of its barrier). In 124 cases, VASP's r²SCAN barrier on the same structures differed by 0.01 eV on average (0.9%). A site alone was relaxed once from the clean stack's structure, with no search for lower forms. ", "notes": ["In HSE06 the path passes a well of at least 0.35 eV, so it is more than one step, and only one of its tops was climbed.", "In r²SCAN the path passes a well of at least 0.27 eV, so it is more than one step, and only one of its tops was climbed.", "In r²SCAN another route's start, with the reactants placed otherwise, lies 0.52 eV under this one's, so the barrier from there is that much higher.", "In HSE06, HISS and r²SCAN the top is lower with more unpaired spins than the path had, and has that state's energy, without a relaxation of its own.", "In HSE06, HISS and r²SCAN the end has a hole in the stack's own bands, or on atoms further from the site. Its energy then may depend on this thin cell, so no barrier or reaction energy uses it."], "conventions": "The reaction energy is the end's less the start's. Each is this route's own local minimum, with the reactants or the products side by side, and their lowest form can lie well under it. Atoms keep their numbers in the clean stack, but for added ones and the site's own H, which follow those, and z runs across the layers. Each near atom is given in one periodic image, so a bond may cross the cell's edge. An IAO charge is an atom's charge in our DFT code's intrinsic atomic orbitals. This thin cell's gap is wider than the bulk's, so it can hold a carrier on atoms that it would leave in a thick layer.", "bonds_in_HSE06": {"broken": ["N7–H267", "O168–H268"], "formed": ["H267–H268"]}, "barrier_eV": {"HSE06": 5.65, "HISS": 5.91, "r²SCAN": 5.16}, "eV over the neutral dangling bond alone, H₂ in the gas and a hole at the valence edge of GaN": {"start": {"HSE06": -5.17, "HISS": -5.57, "r²SCAN": -4.41}, "top": {"HSE06": 0.47, "HISS": 0.34, "r²SCAN": 0.75}}, "agreement_of_the_functionals": {"spread_of_the_barrier": "0.75 eV, or 13% of HSE06's barrier"}, "paths": {"HSE06": {"note": "These energies are of the electronic state that the band followed. With the atoms unmoved, the search for lower states lowered the top by 1.28 eV and the end by 0.60 eV. Only the start, top and end were searched at first.", "distance_along_it_angstrom": [0.0, 1.19, 2.46, 4.06, 5.41, 6.17, 7.45], "uncorrected_energy_eV": [0.0, 1.16, 0.81, 6.89, 6.26, 6.18, 6.16], "lengths_angstrom": {"N7–H267": [1.02, 1.48, 2.58, 3.54, 4.41, 4.61, 5.42], "O168–H268": [0.97, 0.97, 0.96, 1.87, 2.48, 3.02, 2.97], "H267–H268": [2.58, 2.61, 2.48, 0.83, 0.74, 0.74, 0.75]}}, "r²SCAN": {"note": "These energies are of the electronic state that the band followed. With the atoms unmoved, the search for lower states lowered the top by 0.70 eV and the end by 0.48 eV. Only the start, top and end were searched at first.", "distance_along_it_angstrom": [0.0, 1.14, 2.65, 3.68, 4.88, 6.74, 7.68], "uncorrected_energy_eV": [0.0, 1.1, 0.83, 0.88, 5.84, 5.25, 5.21], "lengths_angstrom": {"N7–H267": [1.02, 1.5, 2.63, 3.0, 3.45, 4.98, 5.35], "O168–H268": [0.97, 0.97, 0.97, 0.97, 1.79, 2.46, 2.97], "H267–H268": [2.51, 2.59, 2.98, 2.15, 0.83, 0.74, 0.74]}}}, "hydrogen's_vibrations_in_r²SCAN": {"moving_atoms_with_all_others_held": ["H267", "H268"], "harmonic_modes_per_cm": {"start": [428, 957, 1035, 1055, 3256, 3541], "top": ["464i", 456, 548, 734, 888, 2765], "end": [92, 163, 279, 365, 372, 4386]}, "zero_point_energy_to_add_eV": {"barrier": {"H": -0.303, "D": -0.214}, "reverse_barrier": {"H": -0.017, "D": -0.012}, "reaction_energy": {"H": -0.286, "D": -0.202}}}, "rates": {"about": "Estimates as (kT/h) exp(−barrier/kT), with any zero-point term above, and with no entropy or tunnelling. They are for atoms that already lie as at that end, so the supply of a reactant isn't in them. A barrier under 0.15 eV has none, nor has a path with no top between its ends, or an end that is held or that lies over a dip. The isotope ratio is from the harmonic partition functions of the modes above. An error of 0.1 eV is a factor of 18 at 125 °C, and of 6 at 400 °C.", "forward at 125 °C": {"log10_per_second": {"HSE06": -54.8, "HISS": -58.1, "r²SCAN": -48.6}, "spread_in_decades": 9.5, "rate_over_that_with_D_for_every_moving_H": 11.6}, "forward at 400 °C": {"log10_per_second": {"HSE06": -26.9, "HISS": -28.8, "r²SCAN": -23.2}, "spread_in_decades": 5.6, "rate_over_that_with_D_for_every_moving_H": 4.0}}, "electrons_in_HSE06": {"gap of GaN, eV": 3.21, "start": {"iao_charges": {"H267": 0.32, "H268": 0.46, "N7": -0.83, "O168": -0.73}}, "top": {"iao_charges": {"H267": 0.1, "H268": 0.15, "N7": -0.58, "O168": -0.81}, "hirshfeld_spins": {"N7": 0.73, "O171": 0.39, "H268": 0.2, "O168": 0.13}, "localised orbitals over the valence edge of GaN": [{"eV": 0.28, "spin": "down", "filling": 0.0, "largest_shares": {"O171": 0.34, "H268": 0.21, "H267": 0.14, "O168": 0.11}}]}, "end": {"iao_charges": {"H267": 0.0, "H268": 0.01, "N7": -0.56, "O168": -0.86}, "hirshfeld_spins": {"N7": 0.77}}}, "ends_in_HSE06": {"start": [{"atom": "H267", "bonds_angstrom": {"N7": 1.023}}, {"atom": "H268", "bonds_angstrom": {"O168": 0.969}}, {"atom": "N7", "bonds_angstrom": {"H267": 1.023, "Ga25": 1.923, "Ga20": 1.933, "Ga19": 1.933}, "bond_angles_degrees": [101.6, 107.5, 111.4, 111.6, 112.1, 112.2]}, {"atom": "O168", "bonds_angstrom": {"H268": 0.969, "Si196": 1.724, "Ga165": 1.905}, "bond_angles_degrees": [114.4, 115.2, 127.9]}], "end": [{"atom": "H267", "bonds_angstrom": {"H268": 0.745}}, {"atom": "H268", "bonds_angstrom": {"H267": 0.745}}, {"atom": "N7", "bonds_angstrom": {"Ga19": 1.905, "Ga25": 1.909, "Ga20": 1.914}, "bond_angles_degrees": [117.4, 118.0, 118.8]}, {"atom": "O168", "bonds_angstrom": {"Si196": 1.594, "Ga165": 1.777}, "bond_angles_degrees": [131.3]}]}, "near_atoms_in_HSE06_angstrom": {"start": {"H268": [0.78, 0.11, 0.35], "H267": [-0.71, -0.27, 2.42], "O168": [1.55, 0.4, 0.86], "O171": [-2.22, 0.42, 0.89], "O159": [-0.49, -2.01, 1.16], "O172": [0.04, 2.44, 0.89], "Si196": [1.48, 2.03, 1.41], "Ga165": [2.66, -1.01, 1.51], "Ga169": [-1.74, 2.2, 1.33], "O166": [2.04, -2.63, 1.15], "Ga157": [-2.25, -2.58, 1.15], "N7": [-0.63, -0.23, 3.44], "O230": [0.28, -0.02, -3.8], "O163": [2.77, 2.76, 0.88], "N10": [1.55, 2.01, 3.18], "Ga25": [1.14, 0.27, 3.99], "O256": [0.07, 2.52, -3.54], "N9": [2.5, -0.95, 3.42], "H176": [-3.65, 0.58, 2.48], "O167": [4.34, -0.6, 1.09], "Ga19": [-1.07, -2.04, 3.94], "N8": [-1.56, 2.73, 3.26], "Ga20": [-1.95, 1.04, 4.06], "N40": [1.13, 0.29, 5.91], "N34": [-1.07, -2.03, 5.88], "N35": [-1.95, 1.04, 5.97], "Ga52": [-0.63, -0.25, 6.55]}, "top, those over 0.1 Å from the start": {"H268": [0.0, 0.0, 0.0], "H267": [-0.82, 0.01, 0.1], "O171": [-2.2, 0.46, 0.76], "O159": [-0.53, -2.04, 1.26], "O172": [0.09, 2.58, 0.98], "Ga165": [2.6, -0.93, 1.46], "Ga169": [-1.67, 2.28, 1.35], "N7": [-0.61, -0.22, 3.63]}, "end, those over 0.1 Å from the start": {"H268": [-0.67, 0.54, -1.03], "H267": [-0.74, 1.07, -1.55], "O168": [1.48, 0.42, 1.0], "O171": [-2.32, 0.43, 1.03], "O159": [-0.52, -2.03, 1.3], "O172": [0.07, 2.61, 1.03], "Ga165": [2.56, -0.93, 1.45], "N7": [-0.61, -0.25, 3.71]}}, "other_routes_in_r²SCAN": ["Its top lies 3.09 eV under the given one's, and in it O159–H267 also forms and H267–H268 doesn't change as named."], "run_times": ["r²SCAN relaxation in our DFT code (266 atoms): 59 s on 16 vCPUs (AMD EPYC).", "r²SCAN single point with a search for lower states in our DFT code, 5 runs (265 to 267 atoms): 151 to 874 s each on 16 vCPUs (AMD EPYC, Intel Xeon).", "sketches of the reaction's routes from a model of springs: 4 s on 2 vCPUs (AMD EPYC).", "searches for saddles and their ends with a learned potential, and not DFT (267 atoms): 167 s on one shared H100.", "r²SCAN single point in our DFT code, 4 runs (267 atoms): 63 to 129 s each on 16 vCPUs (AMD EPYC, Intel Xeon).", "r²SCAN relaxation of a reaction's end in our DFT code, 10 runs (265 to 267 atoms): 100 to 389 s each on 16 vCPUs (AMD EPYC, Intel Xeon).", "search of the reaction's routes with the learned potential PET-MAD (267 atoms): 1,033 s on 16 vCPUs (AMD EPYC).", "r²SCAN elastic band in our DFT code, 2 runs (267 atoms): 904 to 3,010 s each on 16 vCPUs (AMD EPYC, Intel Xeon).", "HSE06 relaxation in our DFT code (266 atoms): 371 s on 16 vCPUs (AMD EPYC).", "HSE06 single point with a search for lower states in our DFT code, 5 runs (265 to 267 atoms): 35 to 85 s each on one H200.", "HSE06 relaxation of a reaction's end in our DFT code, 3 runs (265 to 267 atoms): 13 to 26 s each on one H200.", "HSE06 elastic band in our DFT code (267 atoms): 242 s on one H200.", "HISS single point with a search for lower states in our DFT code, 5 runs (265 to 267 atoms): 53 to 103 s each on one H200.", "r²SCAN displacements of hydrogen in our DFT code, 3 runs (267 atoms): 325 to 644 s each on 16 vCPUs (AMD EPYC, Intel Xeon)."]}